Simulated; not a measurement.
{"formula": "La3BiO3", "space_group": "C2/m", "property": "refractive index and optical absorption", "method": {"name": "r²SCAN by independent particles, moved to HSE06's gap, without excitons, local fields, phonons or spin–orbit coupling", "program": "dft", "known_error": "In our tests on 54 crystals with direct gaps over 1.2 eV, it missed the refractive index measured below the gap by 3% on average, while Abbe numbers were about a quarter too high, and absorption near the edge was often only half the measured."}, "notes": ["If p, d or f levels of Bi form a band edge, spin–orbit coupling mixes them, which can brighten a weak or forbidden transition, though not one that parity forbids, and can shrink the spread between polarisations. r²SCAN misplaces the f levels of La, so the transitions from or to them are unreliable.", "The onsets share the error of HSE06's gap. In our tests on 56 compounds of Tl, Pb or Bi, HSE06 without spin–orbit coupling missed the measured gap by 0.5 eV on average, and was usually too wide.", "Coordinates of k are in the reciprocal axes of the conventional cell.", "The remaining notes are on the crystal's structure and ground state.", "With spin–orbit coupling a gap in r²SCAN is usually too narrow, so it needn't be nearer the real one than the gap without."], "caution": "Some of these results are doubtful; see the notes after them.", "values": {"refractive_index_at_long_wavelengths": 2.95, "electronic_permittivity": 8.74, "refractive_index_at_589_nm": 3.21, "refractive_index_at_589_nm_by_polarisation": {"along b": 2.31, "at 14° from a": 3.23, "at 42° from c": 4.09}, "birefringence_at_long_wavelengths": 0.486, "birefringence_at_589_nm": 1.777, "abbe_number": null, "onset_of_direct_absorption_at_1_per_μm_eV": 1.34, "onset_above_band_gap_eV": 0.27, "onset_of_direct_absorption_at_10_per_μm_eV": 1.69, "direct_absorption_at_589_nm_per_μm": 9.4, "efficiency_of_an_ideal_solar_cell_0.5_μm_thick_by_direct_absorption_percent": 25.1}, "structure": {"cell": {"a": 13.94, "b": 4.163, "c": 12.413, "beta": 118.75}, "sites": [["La", "4i", 0.1206, 0, 0.4426], ["La", "4i", 0.1284, 0, 0.9024], ["La", "4i", 0.3487, 0, 0.7951], ["Bi", "4i", 0.3772, 0, 0.3171], ["O", "4i", 0.0633, 0, 0.2007], ["O", "4i", 0.3105, 0, 0.5897], ["O", "4i", 0.3405, 0, 0.9885]], "relaxed_in": "r²SCAN", "starting_structure": "a guess, made by putting other elements into another crystal's structure, and relaxing or resizing it with learned potentials"}, "ground_state": {"method": "r²SCAN", "program": "dft", "energy_above_hull_meV_per_atom": 0, "magnetic_order": "none"}, "notes_on_the_results": {"notes": ["Every transition is moved up by 0.28 eV, which makes the least direct gap 1.27 eV, as in HSE06. The band gap in HSE06 is 1.07 eV, and without phonons nothing is absorbed between the two.", "The transition across r²SCAN's least direct gap, at the zone-boundary point k = (1, 0, 0), is forbidden or nearly so: its Kane energy 2|p|²/m is under 0.01 eV. The first transition at that point whose mean Kane energy is 1 eV or more lies 0.10 eV higher.", "Some polarisation reaches 1 per μm at 1.31 eV, and at 1.90 eV all of them do, a spread of 0.58 eV.", "Up to 8 eV, the mean ε₂, smoothed, has 5 peaks, of which the lowest in energy and the most prominent are 4.7 at 1.8 eV, 7.8 at 2.5 eV, 9.2 at 3.6 eV and 5.8 at 6.8 eV.", "Light of 589 nm lies above the direct gap, so the index there is the real part of a complex one, which we haven't tested and which can change fast with the wavelength. The mean index rises by 0.1165 from 656 to 486 nm, for an Abbe number of 19.1, which doesn't count, since the crystal absorbs at or near those wavelengths.", "The mean indices, the absorption, its onsets and the efficiency are from n and k averaged over the three principal polarisations, whose permittivities are the eigenvalues of the complex tensor. The electronic permittivity is the mean of those eigenvalues in the static limit, and so needn't be the mean index squared. At 589 nm the three polarisations have indices of 2.31, 3.23 and 4.09, and coefficients 4πk/λ of 21, 2.6 and 4.1 per μm. The onsets that are given for single polarisations are for linear ones, which needn't be these. Where the polarisations differ much, a real film or powder can be far from their mean, depending on its grains' size and orientation.", "Sunlight (AM1.5G) offers 44.8 mA/cm² above the band gap of 1.07 eV, of which a film 500 nm thick on a mirror, with no reflection at its front, absorbs 35.2. With only the radiative loss of a perfect absorber with that gap, a film's efficiency would be 25.1%.", "Spin–orbit coupling, which is left out, narrows the least direct gap by 0.13 eV, and may move the onsets by as much.", "The remaining notes are on the crystal's structure and ground state.", "At its size, the gap in r²SCAN is typically 20 to 40% too narrow, by our tests, and can be under half the real one."]}, "run_times": {"this_property": ["HSE06 single point with band energies (14 atoms, 54 k-points, bands at 3 k-points): 3.5 min on 16 vCPUs (AMD EPYC).", "r²SCAN single point with independent-particle optics, 2 runs (14 atoms, 108 k-points): 53 s (1 k-point for the optics, 93 empty bands) and 31 min (132 empty bands) on 4 vCPUs (AMD EPYC).", "Together these used 3.1 vCPU-hours."]}}